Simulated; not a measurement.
{"formula": "Sc2TiO5", "space_group": "Cmc2_1", "property": "Seebeck coefficient against doping and temperature", "of": {"carriers": "electrons"}, "method": {"name": "Boltzmann equation at a constant relaxation time, on HSE06's bands with spin–orbit coupling, as our own script fitted them to its levels and r²SCAN's", "program": "The DFT code and BoltzTraP2 26.3.1", "known_error": "In our only tests with gaps over 1 eV in r²SCAN, on three oxides and TiCoSb, whose gaps reach 2.2 eV, it fell short of all 14 measured coefficients, typically by a third. Our checks add no k-points between the lines that a note describes, so a value can occasionally be off by several times what they show, above all where many bands cross near an edge, as in a supercell."}, "notes": ["Each mass is that of one parabolic band with as many electrons and the same conductivity or Seebeck coefficient.", "While one sign of carrier conducts, the coefficient depends on how the relaxation time changes with energy, and not on its length. The second set of values has scattering in proportion to the density of states, which in doped crystals missed measurements by more, nearly always falling short, and sometimes had the wrong sign.", "Doping only moves the Fermi level in the static crystal's bands, which is crude at 10²¹ per cm³. Phonon drag and polarons are left out, and whether the crystal can be so doped or so heated isn't calculated.", "The remaining notes are on the crystal's structure and ground state.", "In a wide-gap oxide of Ti, V, Nb, Ta, Mo or W, the gap in r²SCAN is typically 0 to 15% below the measured edge of absorption, by our tests."], "caution": "Some of these results are doubtful; see the notes after them.", "values": {"net_doping_per_cm3": [1e+18, 1e+19, 1e+20, 1e+21], "seebeck_coefficient_microvolt_per_K": {"300 K": [-712, -514, -317, -134], "600 K": [-781, -582, -384, -188], "900 K": [-812, -614, -415, -217]}, "seebeck_coefficient_with_scattering_by_density_of_states_microvolt_per_K": {"300 K": [-676, -478, -282, -116], "600 K": [-770, -572, -374, -187], "900 K": [-804, -605, -407, -210]}, "seebeck_coefficient_by_axis_microvolt_per_K": {"a": {"300 K": [-718, -520, -323, -140], "600 K": [-787, -588, -390, -194], "900 K": [-816, -617, -419, -220]}, "b": {"300 K": [-668, -470, -271, null], "600 K": [null, null, null, null], "900 K": [null, null, null, null]}, "c": {"300 K": [null, null, null, null], "600 K": [null, null, null, null], "900 K": [null, null, null, null]}}, "conductivity_over_relaxation_time_1e18_per_ohm_m_s": {"300 K": [0.0096, 0.096, 0.95, 8.7], "600 K": [0.0083, 0.083, 0.82, 7.8], "900 K": [0.0072, 0.072, 0.72, 6.9]}, "conductivity_over_relaxation_time_by_axis_1e18_per_ohm_m_s": {"a": {"300 K": [0.025, 0.25, 2.5, 23], "600 K": [0.022, 0.22, 2.2, 22], "900 K": [0.02, 0.2, 2.0, 19]}, "b": {"300 K": [0.0007, 0.007, 0.067, null], "600 K": [null, null, null, null], "900 K": [null, null, null, null]}, "c": {"300 K": [null, null, null, null], "600 K": [null, null, null, null], "900 K": [null, null, null, null]}}, "fermi_level_above_the_conduction_band_bottom_eV": {"300 K": [-0.15, -0.09, -0.03, 0.05], "600 K": [-0.36, -0.24, -0.12, 0.02], "900 K": [-0.58, -0.4, -0.22, -0.03]}, "conductivity_mass_in_electron_masses": {"300 K": [2.9, 2.9, 3.0, 3.2], "600 K": [3.4, 3.4, 3.4, 3.6], "900 K": [3.9, 3.9, 3.9, 4.1]}, "seebeck_mass_in_electron_masses": {"300 K": [5.4, 5.4, 5.4, 5.2], "600 K": [4.6, 4.6, 4.6, 4.3], "900 K": [3.9, 3.9, 3.9, 3.7]}, "highest_power_factor_over_relaxation_time_1e10_W_per_m_K2_s": {"300 K": 16, "600 K": 28, "900 K": 32}, "doping_at_that_power_factor_per_cm3": {"300 K": 7e+20, "600 K": 1e+21, "900 K": 1e+21}, "seebeck_coefficient_at_that_power_factor_microvolt_per_K": {"300 K": -159, "600 K": -188, "900 K": -217}, "gap_of_these_bands_eV": 4.98}, "structure": {"cell": {"a": 3.844, "b": 10.14, "c": 10.243}, "sites": [["Sc", "4a", 0, 0.1372, 0], ["Sc", "4a", 0, 0.1943, 0.3129], ["Ti", "4a", 0, 0.1331, 0.6226], ["O", "4a", 0, 0.037, 0.1824], ["O", "4a", 0, 0.054, 0.4551], ["O", "4a", 0, 0.2289, 0.805], ["O", "4a", 0, 0.3008, 0.4958], ["O", "4a", 0, 0.3148, 0.1332]], "relaxed_in": "r²SCAN", "starting_structure": "a calculated one from the Materials Project"}, "ground_state": {"method": "r²SCAN", "program": "dft", "energy_above_hull_meV_per_atom": 0, "magnetic_order": "none"}, "notes_on_the_results": {"notes": ["The bands are r²SCAN's, corrected by a fit to HSE06's own levels at 41 k-points. Near the edges the fit misses a point that is left out of it by about 5 meV, on average.", "The bands have a gap of 4.98 eV, against a gap of 3.72 eV in r²SCAN with spin–orbit coupling.", "Within 0.3 eV of their bottom, the conduction bands have minima at the zone-boundary point k = (0, 1, 0) (one valley), at the zone-boundary point k = (0, 1, 0.5) (one valley, 0.06 eV higher) and at a point near k = (0.34, 0.99, 0) (2 valleys, 0.27 eV higher). Here k is in the reciprocal axes of the conventional cell. Valleys with a barrier of under 15 meV between them count as one. Where two bands cross, the interpolation can make the crossing look like a valley.", "The sums count the calculated bands' states within 1.2 eV of the band edges, with BoltzTraP2's limit on the Fermi function's argument (fd._FD_XMAX) set to 60. For the second set, our script finds the mean squared velocity at each energy in bins of 0.005 meV, on up to eight randomly shifted k-meshes.", "BoltzTraP2 interpolated the bands from 657 k-points that symmetry leaves distinct, and misses further points near the edges by about 1 meV. The crystal's lattice planes lie up to 10.2 Å apart, so each k-point near a band edge was put on a line of 16 across the zone, at right angles to those planes. As a check, the sums were repeated with lines of half as many, and with a Fourier series that is smoother from one line to the next, each time with other random shifts. That changes the given tables of Seebeck coefficients and conductivities by 1% or less, with a coefficient's size taken as at least 86 μV/K and at most 500. Any that it changes by over 5%, or doesn't give, is null, as is an axis's coefficient wherever its conductivity is. So is any mass or power factor that rests on one, or itself changes by over 10%, or whose best doping isn't settled. The values along an axis are null wherever it conducts under 2% as well as the best, since the fit's errors of a few meV can exceed the bands' own dispersion along it.", "The values without an axis are for grains of all orientations side by side. It can conduct under 5% as well along b as it does at best, so the coefficient there is of little use.", "The highest power factor is sought among the dopings of 10¹⁷ to 10²¹ per cm³ that give the coefficient the carriers' own sign, and leave the Fermi level within 0.5 eV of the gap. At 600 and 900 K it is still rising at one of those limits."]}, "run_times": {"this_property": ["r²SCAN+SOC single point with band energies, 9 runs (16 atoms, 48 k-points): from 19 s (bands at 11 k-points) to 2.0 min (bands at 103 k-points) on 16 vCPUs, summing to 11 min.", "Gaussian-process model of a hybrid's correction to the bands, 3 runs: 2 to 3 s each on 4 vCPUs, summing to 7 s.", "HSE06+SOC single point with band energies, 2 runs (16 atoms, 24 k-points, light settings): 3.6 min (bands at 12 k-points) and 4.8 min (bands at 18 k-points) on 16 vCPUs (AMD EPYC).", "BoltzTraP2, band interpolation and Boltzmann transport, 3 runs (16 atoms, 36 bands): from 37 s (657 irreducible k-points) to 47 s (365 irreducible k-points) on 4 vCPUs (AMD EPYC), summing to 2.2 min.", "BoltzTraP2, band interpolation and search for valleys (16 atoms, 36 bands, 149 irreducible k-points): 3 s on 4 vCPUs (AMD EPYC).", "Together these used 5.4 vCPU-hours."]}}